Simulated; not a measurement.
{"formula": "Hf2FeAl3", "space_group": "P6_3/mmc", "property": "orbital make-up of the electronic states", "method": {"name": "r²SCAN, with Löwdin's projections of the states", "program": "our DFT code", "known_error": "In our tests on 61 crystals, our DFT code and VASP agreed within 0.05 eV on a centre and 1 point on a share nine times in ten, but another choice of orbitals often changes a share by 10 to 60% of itself, and typically moves a centre by 0.1 eV, or by 0.3 for an early metal's d and 0.7 for a metal's p."}, "notes": ["Our DFT code projects the states on free atoms' orbitals, made orthogonal by Löwdin's method, and our own script averages over energy, so counts and shares are approximate.", "A shell's centre is the mean energy of the middle 80% of its filled states, over all its element's atoms, and its marks are the means around their 10% and 90% points. Its count includes its share of the bonds, so a formally empty shell has one too.", "Energies are from the Fermi level, and states are counted down to −12 eV, or −17 for Hf 5d and Al 3p. A shell may have gaps between its marks, so its centre is a mean and needn't be a level. Weight in a distant band can pull a mark far out, and the centre too.", "Densities of states are of both spins, and are converged to about 5%, except beside narrow peaks and in dips. Those at the Fermi level are averaged over about 0.1 eV, so beside a steep edge they take in its tail.", "The rest of the states lies in shells that aren't named, such as most elements' outer s, or in no orbital, as between the atoms. Most metals' empty p shells aren't projected on, so their neighbours' counts and shares take in part of that weight.", "These states are calculated without spin–orbit coupling, which would split Hf 5d.", "The remaining notes are on the crystal's structure and ground state.", "r²SCAN can give a metal moments that are too large, or that the real one lacks, and can choose the wrong order."], "caution": "The crystal's structure or ground state is in some doubt; see the notes after the results.", "structure": {"cell": {"a": 5.204, "c": 8.403}, "sites": [["Hf", "4f", "1/3", "2/3", 0.059], ["Fe", "2a", 0, 0, 0], ["Al", "6h", 0.8332, 0.6664, 0.25]], "relaxed_in": "r²SCAN", "starting_structure": "a calculated one from the Alexandria database"}, "values": {"filled_shells": {"Hf 5d": {"electrons_per_atom": 3.1, "centre_eV": -1.87, "lower_mark_eV": -5.1, "upper_mark_eV": -0.3}, "Fe 3d": {"electrons_per_atom": 6.8, "centre_eV": -2.36, "lower_mark_eV": -3.8, "upper_mark_eV": -0.6}, "Al 3p": {"electrons_per_atom": 2.4, "centre_eV": -3.44, "lower_mark_eV": -7.3, "upper_mark_eV": -0.9}}, "states_at_the_fermi_level_per_eV_per_atom": 0.55, "mean_states_per_eV_per_atom_in_ranges_from_the_fermi_level": {"−1.5 to 0 eV": 0.8, "−0.3 to 0 eV": 0.58, "0 to 0.3 eV": 0.62, "0 to 1.5 eV": 0.57}, "shares_at_the_fermi_level_percent": {"Hf 5d": 51, "Fe 3d": 28, "Al 3p": 13, "the rest": 8}, "states_at_the_fermi_level_per_eV_per_atom_of_its_element": {"Hf 5d": 0.83, "Fe 3d": 0.93, "Al 3p": 0.14}}, "ground_state": {"method": "r²SCAN", "program": "our DFT code", "energy_above_hull_meV_per_atom": 0, "magnetic_order": "antiferromagnetic"}, "notes_on_the_results": {"notes": ["Within 1.5 eV of the Fermi level the density of states, per eV and atom and averaged over about 0.1 eV, is highest (0.98) at −0.55 eV. Within 1.5 eV of the Fermi level it is lowest (0.40) at the upper end of that range.", "The remaining notes are on the crystal's structure and ground state.", "A non-collinear magnetic order, of which none was calculated, is likely to be lower.", "In its magnetic order, a distortion shifts atoms by up to 0.01 Å, which is averaged out in the structure that is given."]}, "run_times": {"this_property": ["Our DFT code, r²SCAN single point with density of states (24 atoms, 140 k-points, 832-point k-mesh for the density of states, spin-polarised): 1.7 min on 16 vCPUs (AMD EPYC)."]}}